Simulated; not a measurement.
{"formula": "Nb3VC2P2", "space_group": "P3m1", "property": "plasma frequency and Fermi velocity", "method": {"name": "r²SCAN", "program": "The DFT code and BoltzTraP2 26.3.1", "known_error": "In our tests on 28 metals, its plasma frequencies missed the measured ones by 13% in the median and were mostly too high, most of all in the magnets Fe and FeSn, at 1.7 and 2.6 times the measured."}, "notes": ["BoltzTraP2 interpolated the bands from 216 irreducible k-points. The sums over the Fermi surface are at 300 K, without spin–orbit coupling. The plasma frequency is Drude's, unscreened. All electrons are taken to have one mean free path λ, which isn't calculated. Correlations that make electrons heavier are left out."], "structure": {"cell": {"a": 3.254, "c": 11.351}, "sites": [["Nb", "1a", 0, 0, 0], ["Nb", "1a", 0, 0, 0.3082], ["Nb", "1b", "1/3", "2/3", 0.5149], ["V", "1b", "1/3", "2/3", 0.8088], ["C", "1c", "2/3", "1/3", 0.4113], ["C", "1c", "2/3", "1/3", 0.8952], ["P", "1a", 0, 0, 0.6692], ["P", "1b", "1/3", "2/3", 0.1537]], "relaxed_in": "r²SCAN", "starting_structure": "a calculated one from the Open Quantum Materials Database"}, "values": {"plasma_frequency_eV": 4.44, "rms_fermi_velocity_1e5_m_per_s": 5.13, "resistivity_times_mean_free_path_1e-16_ohm_m2": 13.5, "lowest_plasma_frequency_eV": 4.39, "highest_plasma_frequency_eV": 4.47, "resistivity_times_mean_free_path_along_best_axis_1e-16_ohm_m2": 13.1, "resistivity_times_mean_free_path_along_worst_axis_1e-16_ohm_m2": 14.4}, "ground_state": {"method": "r²SCAN", "program": "dft", "energy_above_hull_meV_per_atom": 51, "magnetic_order": "none"}, "notes_on_the_results": {"notes": ["The plasma frequency is 4.47 eV in the ab plane and 4.39 along c, with a root mean square of 4.44. On their own k-mesh, these sums have 0.37 states per eV and atom at the Fermi level.", "The resistivity times λ is 13.1 × 10⁻¹⁶ Ω m² in the ab plane and 14.4 along c, with a harmonic mean of 13.5."]}, "run_times": {"this_property": ["r²SCAN single point with band energies (8 atoms, 576 k-points, bands at 88 k-points): 17 s on 4 vCPUs (AMD EPYC).", "r²SCAN single point with band energies, 2 runs (8 atoms, 576 k-points): 8 s (bands at 216 k-points) and 13 s (bands at 320 k-points) on 16 vCPUs (AMD EPYC).", "BoltzTraP2, band interpolation and Boltzmann transport, 2 runs (8 atoms): 5 s (5 bands, 88 irreducible k-points) and 5 s (6 bands, 216 irreducible k-points) on 4 vCPUs (AMD EPYC).", "Together these used 7.4 vCPU-minutes."]}}